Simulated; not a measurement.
{"material": "amorphous Fe₇₈B₁₃Co₉", "nominal_atomic_percent": {"B": 13.0, "Co": 9.0, "Fe": 78.0}, "how_its_cells_were_made": "The learned potential PET-OMat-S 1.0 cooled 4 melts of about 100 atoms (starting temperature 2700 to 3400 K) at 74 to 93 K/ps, with its pressure corrected to DFT's, to 45% of their starting temperature, and then to 300 K in a few ps. VASP, in r²SCAN at one k-point, with collinear spin from a ferromagnetic start, then relaxed each glass's atoms and volume at 0 K. So fast a quench leaves more disorder than a real glass has, and the composition may really crystallise or unmix.", "cell": "Number 1 of 4. One cell's values scatter about the glass's.", "atoms_in_the_cell": {"B": 13, "Co": 9, "Fe": 78}, "structure": {"method": "A learned potential's quench, relaxed in r²SCAN by VASP.", "cubic_cell_side_angstrom": 10.347, "positions_angstrom": {"B": [[2.95, 8.24, 2.08], [2.48, 8.53, 8.19], [9.17, 6.89, 9.32], [4.72, 0.02, 5.13], [8.09, 8.34, 1.56], [0.86, 9.4, 0.41], [4.19, 1.23, 10.27], [2.02, 1.09, 7.77], [8.77, 5.1, 1.89], [1.06, 1.91, 8.98], [5.12, 5.25, 1.56], [0.95, 0.23, 3.72], [9.94, 9.89, 6.98]], "Co": [[6.26, 1.52, 5.24], [8.84, 4.02, 7.39], [7.93, 7.46, 3.45], [10.17, 1.66, 7.13], [6.58, 8.23, 7.45], [3.16, 2.33, 8.75], [0.72, 2.04, 4.63], [5.88, 1.48, 1.1], [3.28, 4.27, 2.23]], "Fe": [[5.46, 0.67, 3.25], [6.68, 6.58, 5.41], [5.63, 5.8, 9.83], [5.5, 1.8, 8.79], [0.38, 5.37, 9.89], [7.2, 7.77, 9.9], [4.62, 3.5, 0.26], [5.78, 0.02, 7.19], [9.35, 6.82, 1.06], [9.6, 1.19, 2.8], [1.56, 8.49, 4.14], [9.65, 2.93, 9.18], [2.38, 6.46, 7.9], [10.2, 6.46, 3.42], [7.96, 10.22, 6.31], [1.85, 3.34, 0.17], [5.84, 9.89, 9.86], [8.96, 8.36, 7.9], [7.6, 2.2, 10.09], [3.59, 1.89, 1.92], [2.75, 8.64, 10.26], [1.86, 9.98, 2.08], [2.7, 6.43, 3.2], [3.63, 10.18, 8.65], [9.64, 3.82, 3.52], [3.85, 1.13, 6.61], [7.63, 6.14, 7.72], [5.41, 3.35, 2.81], [9.84, 10.21, 4.96], [5.41, 6.71, 3.34], [7.81, 10.11, 3.74], [3.88, 6.96, 5.39], [1.21, 7.46, 1.46], [1.21, 6.32, 5.42], [4.16, 9.93, 1.35], [2.99, 4.83, 6.22], [6.99, 6.4, 1.53], [3.79, 4.52, 8.6], [2.97, 0.54, 4.06], [4.61, 7.38, 1.1], [0.23, 4.01, 5.88], [5.22, 5.77, 7.15], [0.77, 10.03, 8.66], [3.5, 9.05, 6.29], [6.2, 8.86, 2.17], [2.18, 0.85, 0.12], [8.29, 5.09, 9.91], [7.52, 2.26, 2.87], [10.13, 6.12, 7.51], [4.54, 7.73, 8.67], [9.32, 8.91, 10.3], [9.22, 7.95, 5.43], [6.15, 8.9, 4.99], [8.23, 0.2, 8.8], [7.32, 4.88, 3.52], [8.87, 5.54, 5.39], [3.82, 2.66, 4.48], [9.92, 9.07, 2.5], [7.86, 0.11, 1.15], [2.86, 5.8, 0.21], [1.82, 4.25, 4.08], [6.88, 4.03, 1.07], [6.55, 4.02, 8.54], [4.12, 8.77, 3.67], [4.86, 4.81, 4.67], [9.43, 3.23, 1.19], [6.94, 4.1, 5.87], [1.33, 2.36, 2.4], [1.26, 4.04, 8.12], [7.46, 2.07, 7.37], [1.54, 0.12, 6.05], [0.88, 4.92, 1.88], [8.65, 2.13, 5.13], [0.78, 7.67, 9.3], [4.92, 3.22, 6.78], [0.99, 8.27, 6.78], [10.16, 0.97, 0.38], [2.16, 2.64, 6.34]]}}, "density": {"method": "The volume that VASP's r²SCAN gave after the learned potential's quench.", "known_error": "Against 31 measured amorphous metals it was 3% high on average, and its root-mean-square error in a change was 9%.", "g_per_cm3": 7.54}}